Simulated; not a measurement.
{"formula": "AcScO3", "space_group": "Imma", "property": "band gap", "method": {"name": "HSE06, without phonons or spin–orbit coupling, but for the values that name the coupling", "program": "dft", "known_error": "In our tests on crystals other than halides to which it gave 4 to 6 eV, HSE06 missed 14 measured band gaps by 0.4 eV on average, nearly always too narrow, and 28 edges of absorption by as much, either way."}, "notes": ["The change that spin–orbit coupling makes to the gap is from HSE06 made self-consistent with it."], "values": {"band_gap_eV": 5.72, "gap_type": "direct", "valence_top_at": "Γ", "conduction_bottom_at": "Γ", "least_direct_gap_eV": 5.72, "band_gap_with_spin_orbit_eV": 5.67, "least_direct_gap_with_spin_orbit_eV": 5.67}, "structure": {"cell": {"a": 5.786, "b": 8.199, "c": 5.847}, "sites": [["Sc", "4a", 0, 0, 0], ["Ac", "4e", 0, 0.25, 0.4903], ["O", "4e", 0, 0.25, 0.9149], ["O", "8g", 0.25, 0.0478, 0.25]], "relaxed_in": "r²SCAN", "starting_structure": "a calculated one from the Alexandria database"}, "ground_state": {"method": "r²SCAN", "program": "dft", "energy_above_hull_meV_per_atom": 0, "band_gap_eV": 4.61, "band_gap_with_spin_orbit_eV": 4.57, "magnetic_order": "none"}, "run_times": {"this_property": ["HSE06 single point with band energies (10 atoms, 48 k-points, bands at 5 k-points): 18 s on 16 vCPUs (Intel Xeon).", "HSE06 single point (10 atoms, 3×3×3 k-mesh): 10 s on 16 vCPUs (Intel Xeon).", "HSE06+SOC single point (10 atoms, 3×3×3 k-mesh): 3.1 min on 16 vCPUs (Intel Xeon).", "Together these used 58 vCPU-minutes."]}}